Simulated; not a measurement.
{"formula": "BaAlNbO5", "space_group": "C2/c", "property": "point defect", "of": {"defect": "interstitial H"}, "method": {"name": "r²SCAN supercell at one k-point, searched from several starting structures in PBEsol, corrected for its size, and set against HSE06's band edges", "program": "VASP 6.6.1, with our DFT code for the band edges and the permittivity, and pydefect 0.10.1 for the correction"}, "notes": ["Charges from +1 to −1 were calculated, in a supercell of 80 atoms whose images lie 10.6 Å apart. There, at one mean-value k-point, away from Γ, VASP relaxed eleven defect structures with PBEsol, and then, with r²SCAN, the best at each charge that the defect held. A relaxation stops, often at its first step in the second functional, once it is predicted to gain under 4 meV more in the first or 8 meV in the second, and that gain is counted. One that runs out of steps may have up to 50 meV left. The size correction (after Kumagai and Oba) uses a static permittivity of 13 to 146 by axis.", "Only its likeliest places were calculated, so a lower one may have been missed. Only the nearest neighbours are listed, so longer bonds may be left out. In such a compound of Nb, HSE06's gap may be too wide as well as too narrow, and the levels' depths err with it. The edges' error also passes into the formation energies of charged states, and of those with a shallow or localised carrier.", "The remaining notes are on the crystal's structure and ground state.", "In a wide-gap oxide of Ti, V, Nb, Ta, Mo or W, the gap in r²SCAN is typically 0 to 15% below the measured edge of absorption, by our tests."], "caution": "Some of these results are doubtful; see the notes after them.", "values": {"host_band_gap_eV": 4.48, "stable_charges": [1, 0, -1], "transition_levels": [{"charges": "+1/0", "above_valence_band_eV": 3.78, "below_conduction_band_eV": 0.7, "kind": "electron localised at the defect"}, {"charges": "0/-1", "above_valence_band_eV": null, "below_conduction_band_eV": null}], "formation_energy_with_fermi_level_at_valence_band_top_eV": {"+1": -2.49, "0": 1.29, "-1": 5.69}, "formation_energy_with_fermi_level_in_mid_gap_eV": -0.25, "growth_for_these_energies": {"favours_the_defect": "most", "chemical_potentials_from_elements_at_0_K_eV": {"H": -0.71}, "in_equilibrium_with": ["H₂ gas at 1000 K and 1 bar"]}, "unpaired_electrons": {"+1": 0, "0": 1, "-1": 0}, "capture_of_a_carrier": {"charge_before": 0, "captures": "hole", "zero_phonon_line_eV": 3.78, "relaxation_energy_eV": 0.99, "mean_phonon_energy_meV": 85, "huang_rhys_factor": 11.6, "classical_barrier_to_nonradiative_capture_eV": 1.97, "emission_peak_if_radiative_eV": 2.79, "emission_width_at_300_K_eV": 0.71}}, "structure": {"cell": {"a": 7.042, "b": 9.358, "c": 7.524, "beta": 114.39}, "sites": [["Ba", "4e", 0, 0.3321, 0.25], ["Al", "4e", 0, 0.6898, 0.25], ["Nb", "4a", 0, 0, 0], ["O", "4e", 0, 0.0556, 0.25], ["O", "8f", 0.0856, 0.1989, 0.605], ["O", "8f", 0.204, 0.4281, 0.8987]], "relaxed_in": "r²SCAN", "starting_structure": "a guess, made by putting other elements into a known structure and scaling its cell"}, "ground_state": {"method": "r²SCAN", "program": "our DFT code", "energy_above_hull_meV_per_atom": 56, "magnetic_order": "none"}, "notes_on_the_results": {"notes": ["Aligned by the mean electrostatic potential, HSE06's valence-band top lies 0.74 eV below r²SCAN's, and its conduction-band bottom 0.32 eV above r²SCAN's, whose gap is 3.41 eV with the supercell's settings. Unless it is said below, a deep level stays put while those edges move, so its depth changes by that edge's shift.", "At the level (+1/0) the electron is localised on a single Nb (one with 6 O neighbours). Its energy is taken from the orbital that it fills, in the distorted cell with that orbital empty, since r²SCAN would spread it out, and moves with the conduction-band bottom from r²SCAN to HSE06. The level (0/−1) isn't settled, since if the localised electron comes out too deep, it comes out too near the conduction band. The crossing (+1/−1) doesn't depend on that, and lies 4.09 eV above the valence-band top.", "At a charge of +1, it has 1 O at 0.97 Å. At a charge of −1, it has 1 Nb at 1.75 Å and 1 Ba at 2.51 Å. At a charge of 0 the defect has the localised electron. 78% of its orbital is on one Nb. The Nb's 6 bonds to O, of 1.90 to 2.42 Å, change by between −0.01 and +0.09 Å.", "At a charge of 0 the defect can capture a hole from the valence-band top, which frees 3.78 eV. The atoms then move, by 2.6 amu^½ Å in mass-weighted distance, and give 0.99 eV to phonons, so the emission peaks at 2.79 eV. Of that relaxation, 0.37 eV is the correction for the cell's size, mostly for the ions' polarisation beyond it. The motion and its forces are only those within the cell. By the forces that set off that motion, the phonons' mean energy is 85 meV, and so the Huang–Rhys factor is 12. That makes the band 0.68 eV wide at half its height in the cold, and 0.71 eV at 300 K. The two states' parabolas cross 2.0 eV up, which is the classical barrier to capture without light. Any error in HSE06's gap passes into these energies. Stiff modes rule the phonons' mean energy, so the Huang–Rhys factor is a lower bound. The hole is taken from its band's edge, though by this method it first traps itself in this crystal, by 0.91 eV, which would lower the zero-phonon line by as much. In our tests in GaN, this method's emission peaks were 0.15 to 0.9 eV too low.", "By this method an electron also traps itself in the perfect crystal, by 0.44 eV, so no more than the rest of its depth binds it to the defect.", "These numbers aren't settled, and are only for information. Counted from the valence-band top, the runs put the level (0/−1) at 4.40 eV.", "H₂ is taken as no richer than at 1000 K and 1 bar, and all else is at 0 K. Steam and hydrogen's other gaseous compounds are counted only as solids at 0 K, so in a crystal that hydrogen reduces easily the true formation energy is higher. With the Fermi level less than 2.49 eV above the valence-band top its energy is below zero, so it would form until it had pushed the Fermi level back."], "on_the_method": {"known_error": "This sort of defect wasn't checked systematically, but donors' levels deeper than 0.1 eV were 0.4 eV from measured ones on average, and anion vacancies' 0.6 eV; formation energies were 0.5 eV off for Schottky and Frenkel pairs, nearly all in halides, and a like calculation of neutral oxygen vacancies was 0.8 eV off."}}, "run_times": {"this_property": ["Our DFT code, r²SCAN single point (16 atoms, 45 k-points): 12 s on 4 vCPUs (Intel Xeon).", "Our DFT code, HSE06 single point with band energies (16 atoms, 24 k-points, bands at 5 k-points): 64 s on 16 vCPUs (Intel Xeon).", "Our DFT code, r²SCAN single point with band energies (16 atoms, 84 k-points, bands at 4 k-points): 24 s on 4 vCPUs (Intel Xeon).", "Our DFT code, r²SCAN DFPT Γ-point phonons, permittivity and Born charges with their ground state (16 atoms, 45 k-points, further k-points of its own for the field's response): 67 s on 16 vCPUs (Intel Xeon).", "Our DFT code, r²SCAN DFPT Γ-point phonons with their ground state (16 atoms, 160 k-points): 63 s on 16 vCPUs (Intel Xeon).", "pydefect, finite-size charge corrections, 18 runs: 2 to 4 s each on 4 vCPUs, summing to 56 s.", "Its runs, timed or not, include those on the perfect crystal, and any on an element, but not those behind its hull of competing phases."]}}